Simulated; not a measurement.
{"formula": "Mg2Cu3Al", "space_group": "P6_3/mmc", "property": "orbital make-up of the electronic states", "method": {"name": "r²SCAN, with Löwdin's projections of the states", "program": "our DFT code", "known_error": "In our tests on 61 crystals, our DFT code and VASP agreed within 0.05 eV on a centre and 1 point on a share nine times in ten, but another choice of orbitals often changes a share by 10 to 60% of itself, and typically moves a centre by 0.1 eV, or by 0.3 for an early metal's d and 0.7 for a metal's p."}, "notes": ["Our DFT code projects the states on free atoms' orbitals, made orthogonal by Löwdin's method, and our own script averages over energy, so counts and shares are approximate.", "A shell's centre is the mean energy of the middle 80% of its filled states, over all its element's atoms, and its marks are the means around their 10% and 90% points. Its count includes its share of the bonds, so a formally empty shell has one too.", "Energies are from the Fermi level, and states are counted down to −12 eV, or −17 for Al 3p. A shell may have gaps between its marks, so its centre is a mean and needn't be a level. Weight in a distant band can pull a mark far out, and the centre too.", "Densities of states are of both spins, and are converged to about 5%, except beside narrow peaks and in dips. Those at the Fermi level are averaged over about 0.1 eV, so beside a steep edge they take in its tail."], "caution": "Some of these results are doubtful; see the notes after them.", "structure": {"cell": {"a": 5.056, "c": 7.912}, "sites": [["Mg", "4f", "1/3", "2/3", 0.0629], ["Cu", "6h", 0.8291, 0.6582, 0.25], ["Al", "2a", 0, 0, 0]], "relaxed_in": "r²SCAN", "starting_structure": "a calculated one from the Alexandria database"}, "values": {"filled_shells": {"Cu 3d": {"electrons_per_atom": 9.8, "centre_eV": -3.41, "lower_mark_eV": -4.4, "upper_mark_eV": -2.4}, "Al 3p": {"electrons_per_atom": 3.3, "centre_eV": -3.25, "lower_mark_eV": -6.4, "upper_mark_eV": -0.5}}, "states_at_the_fermi_level_per_eV_per_atom": 0.27, "mean_states_per_eV_per_atom_in_ranges_from_the_fermi_level": {"−1.5 to 0 eV": 0.36, "−0.3 to 0 eV": 0.26, "0 to 0.3 eV": 0.22, "0 to 1.5 eV": 0.22}, "shares_at_the_fermi_level_percent": {"Al 3p": 38, "Cu 3d": 15, "the rest": 47}, "states_at_the_fermi_level_per_eV_per_atom_of_its_element": {"Cu 3d": 0.082, "Al 3p": 0.61}}, "ground_state": {"method": "r²SCAN", "program": "our DFT code", "energy_above_hull_meV_per_atom": 0, "magnetic_order": "none"}, "notes_on_the_results": {"notes": ["Within 1.5 eV of the Fermi level the density of states, per eV and atom and averaged over about 0.1 eV, is highest (0.45) at −0.80 eV. Within 1.5 eV of the Fermi level it is lowest (0.15) at +1.40 eV.", "The rest of the states lies in shells that aren't named, such as most elements' outer s, or in no orbital, as between the atoms. At the Fermi level it is so large that the named shells are a poor description. Most metals' empty p shells aren't projected on, so their neighbours' counts and shares take in part of that weight."]}, "run_times": {"this_property": ["Our DFT code, r²SCAN single point with density of states (12 atoms, 320 k-points, 2,025-point k-mesh for the density of states): 13 s on 16 vCPUs (AMD EPYC)."]}}